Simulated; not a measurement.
{"film": "amorphous In–Ga–Zn oxide (In:Ga:Zn = 2:1:3)", "defect": "a doubly ionised oxygen vacancy", "series": "Oxygen vacancies in whole cells of amorphous In–Ga–Zn oxides, from film to film", "method": "Plane-wave PAW DFT in our DFT code, at the one k-point (¼, ¼, ¼) and at the film's own fixed lattice. r²SCAN found the structures, with the middle of a smooth cutoff at 330 eV in the searches and then at 540 eV. HSE06, DD-PBE0 and HISS are single points at those structures, at 510 eV. DD-PBE0 has 1/ε∞ = 0.26 of exact exchange, by the film's calculated ε∞, and HISS is a double range-separated hybrid. An even number of electrons was relaxed without spin, and then tested for a lower magnetic state in r²SCAN, but not in the hybrids. \"HSE06, relaxed\" has each structure converged again in HSE06. The search alone was at the k-point (½, ½, ½). A site is named by the metals about its O in the perfect film. A vacancy's site is the O's place that is left over when all O are matched to those by the least movement. The vacancy was relaxed at every O, and again with each near O halfway into it. Further starts came from a learned potential, which relaxed nine hard shakes at every O, and annealed the 16 lowest sites for 16 ps at up to 900 K. The neutral vacancy was relaxed at every O and about the lowest ionised forms, with metals drawn together, but had no anneal of its own, which may raise the level. A neutral form counts only if it keeps its electrons, though one that gives them to the conduction band may lie lower. A minimum or a hop wasn't kept if its atoms that move over 0.5 Å (16 or more, for a neutral form) form a chain across the cell, and so join their own images. A glass can relax for good when it's disturbed. So at low or limiting minima the defect was undone and the film relaxed, and any gain of over 0.05 eV was added back there, and at each minimum that is nearer to that film than to the first. That test can miss a gain, so a low site may still owe some of its depth to one. It can also find a gain that a form hadn't taken, which puts that form too high. A vacancy's O was put back in its own place and in other holes, 24 of them for the lowest sites. A minimum's chain across the cell was counted from the first film. But once the search had ended, up to two refused minima of charge +2 were tested further, if they lay over 0.05 eV under the lowest and had no chain as counted from a film that had relaxed for good. Each was kept if it stayed that low after more tests for a gain, and also after allowing for its change against plain vacancies in a cell four times as large. A gain that those tests found was also added back at any kept minimum that is nearer to its film than to every earlier one. The table's energies are r²SCAN single points at 540 eV on the search's structures. An O's lowest minimum may also be one that the search for hops came upon, and the low sites were searched hardest. The cell's lowest were relaxed again at 540 eV. A linear fit of ours, of the hybrids' energies to interatomic distances, then picked any further minima of charge +2 that a hybrid might put under the lowest, and up to three of those were converged too. One was passed over if it lay in another relaxed film, or if its own or a neighbour's undoing showed a gain in r²SCAN, or by that fit one of over half its depth in a hybrid. No value is the fit's. A formation energy has the Fermi level at the same method's conduction edge, with the atoms at rest, counts O from ½O₂ and H from ½H₂, and has Kumagai and Oba's correction for a charge's images, as the mean over the cell's converged structures at that charge. The level is the Fermi level at which the lowest forms that were found at the two charges tie, wherever they lie in the cell. It's counted from that edge, so one in the gap is negative. Lengths, charges and harmonic wavenumbers are r²SCAN's. In, Ga and Zn count as bonded to O within 2.65, 2.35 and 2.5 Å, and to H within 2.45, 2.2 and 2.25. A bond to O is broken or made if it passes that by 0.15 Å on both sides.", "film's_making": "The film is modelled by 7 cubic, periodic and stoichiometric cells of 162 atoms, with no surface and no hydrogen of their own. A learned potential cooled each from a melt, at 10 K/ps from 1,900 to 700 K, at no pressure. 3 more of this film's cells were dropped for beginning to crystallise. r²SCAN relaxed the cells to zero pressure, though a cube keeps a shear stress of about 1 GPa, and aged them: it put a vacancy (neutral, and +2) or a proton at each O, or a hydride beside each metal atom, relaxed, undid that and relaxed again, and kept any form that was over 0.04 eV lower with no O–O or metal–metal bond. A wider search can still find lower ones. A sputtered or ALD film isn't made so, and its structure may differ.", "known_errors": "In six cells of different compositions, r²SCAN's search for the ionised vacancy went on with more starts at every O, about 65% more hops and a longer anneal at 1,000 K, which lowered the lowest site in two, by 0.05 and 0.15 eV (2 and 10% of the long-range barrier). None of those cells was of lowered density. A minimum that is nearer to several relaxed films than to the first takes the greatest of their gains, which may be too much. At the search's own sites every method takes r²SCAN's gain, which the lowest has in about a third of the cells. Some of a site's depth in a hybrid may be a gain of the film's that r²SCAN lacks. The remaining tests were of defects at single sites in such films. Forms in five compositions were relaxed again in cells eight times as large, in r²SCAN at the lower cutoff and with no new search. Some bare vacancies then gave their electrons to the band, and fell by 0.4 to 1.5 eV (30% of r²SCAN's gap or more), so the small cell can hold forms that a film wouldn't. They were all three neutral ones whose filled level lay within 0.3 eV of the conduction edge, three of 13 from there to 0.7, and seven of nine at +1 within 0.6, but none of 13 deeper forms. With electrons kept at the defect, 39 levels moved by 0.05 eV (root mean square; 4% of that gap), and 81 formation energies by 0.06, but 20 others, in which more than five atoms move over 0.5 Å, by 0.18 (15%). At the same structures, 16 r²SCAN levels differed in VASP by 0.04 eV, and 40 formation energies by 0.07 (root mean squares; 3 and 5% of the gap). From each method's conduction edge, 29 levels lay on average 0.57 eV higher in r²SCAN than in the RPA with G₀W₀'s edge, and 0.40 higher in HSE06 (19 and 14% of G₀W₀'s gap). DD-PBE0's and HISS's differed from the RPA's by 2 and 5% of it (root mean squares), though their gaps are 17% wider.", "lab_check": "We found no measured thermodynamic level or formation energy of this defect in an amorphous film, so those and their trends with composition are unchecked. In crystalline ZnO, each method makes the vacancy deep, with no stable +1 charge, as is observed. Its filled level's depth there was 32% (1.0 eV) less than its absorption peak's energy in HSE06, which misses our bar of 0.8 eV, and 9 to 11% less in DD-PBE0 and HISS. With no bar set, 53 neutral vacancies' filled levels in amorphous InGaZnO₄ were compared with the mean optical depths of states in two sorts of transistor, which were put down to vacancies only by comparison with DFT. On average HSE06's were 17 and 31% too shallow, DD-PBE0's 36 and 13% too deep, and HISS's within 15%. HSE06's gap of amorphous InGaZnO₄ is 21% under measured ones, and DD-PBE0's and HISS's are 8 to 9% over.", "cell": {"name": "cell 3", "atoms": "In24 Ga12 Zn36 O90", "side_Å": 12.69, "film's_density_g/cm³": 6.06, "defects_per_cm³": "5e+20"}, "table_in_r²SCAN": {"columns": "the O that was taken out and its metals; after a plain relaxation, the O whose place is vacant, the furthest move of an atom in Å and the energy; and the energy of the lowest minimum that was found with the first O's place vacant. Energies are in eV, over the table's lowest.", "rows": ["72 In2Ga 72 0.8 2.13 2.13", "73 GaZn3 73 1.0 1.26 0.96", "74 In2GaZn 74 0.7 2.64 2.64", "75 In3Zn 75 0.5 1.53 1.53", "76 InZn2 76 1.0 1.84 1.74", "77 In2Zn 77 1.1 1.22 0.94", "78 In2Zn 78 0.6 2.24 2.24", "79 In2Zn 79 0.8 2.35 2.35", "80 In2Zn2 80 0.6 2.77 2.69", "81 In3 81 0.9 1.92 1.93", "82 Ga2Zn 82 1.2 1.46 1.46", "83 InZn3 83 0.9 1.94 1.94", "84 InGaZn2 84 0.7 1.40 0.58", "85 InGaZn 115 2.1 0.54 0.73", "86 In2GaZn 86 0.5 1.58 1.29", "87 In3Zn 91 1.9 0.96 1.93", "88 In2GaZn 119 2.4 0.72 1.63", "89 In2Zn 89 0.6 1.66 1.59", "90 In2GaZn 90 0.8 1.34 1.34", "91 In2GaZn 91 0.9 0.98 0.83", "92 InZn3 92 1.0 1.86 1.34", "93 InZn2 93 0.7 2.30 2.30", "94 In3Zn 94 0.9 1.86 1.86", "95 InGaZn2 95 1.3 1.91 1.68", "96 InZn4 100 2.5 0.59 1.83", "97 In2Zn2 97 0.9 1.65 1.65", "98 In2GaZn 98 1.3 1.60 1.40", "99 GaZn3 99 0.8 3.22 2.54", "100 InGaZn 119 1.5 0.72 0.00", "101 In2Zn2 101 0.9 0.78 0.58", "102 InZn3 102 1.1 0.83 0.41", "103 InGaZn2 103 1.0 2.26 2.26", "104 GaZn3 104 0.9 3.50 3.43", "105 In2Ga 105 1.3 1.38 0.85", "106 InZn3 106 0.5 2.99 2.40", "107 InZn3 107 1.1 1.46 1.46", "108 In3Zn 108 0.6 1.89 1.39", "109 In2Zn2 109 0.5 1.28 0.84", "110 In3Ga 110 0.9 1.65 1.65", "111 Zn4 111 1.0 2.10 1.85", "112 In2Zn 112 0.6 1.23 1.21", "113 InGaZn2 113 1.4 2.05 2.05", "114 Ga2Zn 114 0.8 1.48 1.48", "115 Ga2Zn 115 0.8 0.54 0.44", "116 In2Ga 116 1.1 2.07 2.07", "117 In2Zn2 117 1.0 1.25 1.25", "118 Ga2Zn 118 1.0 1.07 1.07", "119 In2GaZn 119 1.4 0.72 0.67", "120 In2Zn 120 0.9 2.58 2.58", "121 In2Zn2 121 0.5 2.71 2.71", "122 InZn3 122 1.1 1.37 1.37", "123 In2GaZn 123 0.9 1.67 1.67", "124 In2Zn2 124 0.4 2.46 2.00", "125 In2Zn2 125 0.6 1.95 1.95", "126 GaZn2 126 0.8 3.09 3.09", "127 GaZn3 127 0.9 1.25 0.72", "128 In2GaZn 128 0.5 2.56 2.01", "129 InZn3 129 1.3 1.17 1.17", "130 In2Zn2 130 0.9 1.51 1.38", "131 InZn3 131 0.8 2.95 2.95", "132 InGaZn 132 0.9 2.85 2.85", "133 In2Zn2 133 0.7 2.16 1.88", "134 InGaZn2 134 0.9 1.31 1.19", "135 In4 135 0.6 0.96 0.89", "136 InGaZn2 136 0.9 1.29 1.09", "137 In2Zn2 137 1.0 1.28 1.20", "138 Ga2Zn 138 0.6 3.61 3.61", "139 InZn2 139 1.2 1.80 1.80", "140 In2Zn 140 1.0 1.19 0.91", "141 In3Zn 141 1.0 1.80 1.68", "142 In2Ga 142 0.6 2.95 2.71", "143 In2GaZn 143 0.7 2.57 2.11", "144 InZn3 144 0.6 2.55 2.55", "145 In2Zn2 145 1.3 1.14 1.14", "146 In2Zn2 146 0.9 1.34 1.34", "147 InGa2Zn 147 0.6 1.47 1.40", "148 InGa2 148 1.4 1.02 1.02", "149 Zn4 149 0.9 2.43 2.25", "150 In2GaZn 150 1.3 1.63 1.33", "151 In3 151 0.7 1.99 1.75", "152 InGaZn2 152 1.4 1.52 1.52", "153 InZn2 153 1.0 2.31 2.31", "154 InZn3 154 0.5 2.71 2.71", "155 In2Zn 155 0.6 2.22 2.03", "156 In2Zn2 156 1.3 0.96 0.76", "157 Ga2Zn 157 0.7 3.04 3.04", "158 InZn2 101 2.5 0.91 none", "159 In2Zn2 128 2.2 2.02 none", "160 Ga2Zn 160 1.3 2.37 1.89", "161 Ga2Zn 118 2.2 1.41 none"], "after_a_plain_relaxation": {"mean_eV": 1.79, "standard_deviation_eV": 0.71, "mean_by_metals_eV": {"InGaZn": "1.37 at 3 sites", "In3Zn": "1.61 at 5 sites", "In2GaZn": "1.64 at 11 sites", "InGaZn2": "1.68 at 7 sites", "In2Zn2": "1.68 at 15 sites", "InZn2": "1.83 at 5 sites", "In2Zn": "1.84 at 8 sites", "Ga2Zn": "1.87 at 8 sites", "InZn3": "1.98 at 10 sites", "In2Ga": "2.14 at 4 sites", "GaZn3": "2.31 at 4 sites"}}}, "cell's_gap_eV": {"r²SCAN": 1.1, "HSE06": 2.27, "DD-PBE0": 3.06, "HISS": 3.16, "HSE06, relaxed": 2.33}, "lowest_at_charge_+2": [{"site": "O 100 (InGaZn)", "film's_change": {"furthest_move": "O by 1.52 Å", "move_over_0.5_Å": "11 O, 4 Zn, 1 In and 1 Ga", "bonds_broken": "5 In–O, 2 Ga–O and 6 Zn–O", "bonds_made": "5 In–O, 2 Ga–O and 7 Zn–O"}, "atoms_within_3.5_Å_xyz": "O -0.44 -0.14 1.55; Zn 1.62 0.86 -1.00; Ga -0.79 1.60 1.11; In 1.29 -1.53 0.86; O 1.40 -1.28 -1.22; O 0.30 2.25 -0.22; O 2.55 0.24 0.66; Zn -1.85 -1.51 1.36; O -1.86 -0.72 -2.12; O 0.37 1.00 -2.77; O -0.35 -2.88 1.18; In 0.00 -1.20 -2.90; Zn -0.71 2.42 -2.05; O -2.57 1.77 1.14", "formation_energy_eV": {"r²SCAN": 1.44, "HSE06": 1.43, "DD-PBE0": 2.12, "HSE06, relaxed": 1.48}, "notes": ["Here or in a minimum beside it the film itself has relaxed for good, for which 0.06 eV, from the search, was added to every method's energy."]}, {"site": "O 100 (InGaZn)", "film's_change": {"furthest_move": "O by 1.54 Å", "move_over_0.5_Å": "11 O, 6 Zn, 2 In and 1 Ga", "bonds_broken": "5 In–O, 2 Ga–O and 7 Zn–O", "bonds_made": "5 In–O, 2 Ga–O and 9 Zn–O"}, "atoms_within_3.5_Å_xyz": "O -0.45 -0.15 1.54; Ga -0.80 1.57 1.06; Zn 1.62 0.86 -1.00; In 1.30 -1.52 0.85; O 1.40 -1.25 -1.22; O 0.30 2.26 -0.24; O 2.56 0.24 0.67; Zn -1.85 -1.55 1.36; O -1.86 -0.69 -2.16; O 0.35 1.03 -2.80; O -0.32 -2.88 1.21; In 0.00 -1.17 -2.92; Zn -0.71 2.45 -2.05; O -2.56 1.87 1.05", "formation_energy_eV": {"r²SCAN": 1.47, "HSE06": 1.41, "DD-PBE0": 2.1, "HSE06, relaxed": 1.47}, "notes": ["Here or in a minimum beside it the film itself has relaxed for good, for which 0.06 eV, from the search, was added to every method's energy."]}, {"site": "O 100 (InGaZn)", "film's_change": {"furthest_move": "O by 1.56 Å", "move_over_0.5_Å": "5 O, 3 Zn and 1 In", "bonds_broken": "3 In–O, 1 Ga–O and 4 Zn–O", "bonds_made": "3 In–O, 2 Ga–O and 5 Zn–O"}, "atoms_within_3.5_Å_xyz": "O -0.45 -0.08 1.53; O 1.29 -1.12 -1.24; Zn 1.71 0.91 -0.83; Ga -0.83 1.67 1.07; In 1.29 -1.53 0.86; O 0.29 2.24 -0.29; O 2.62 0.14 0.70; Zn -1.83 -1.50 1.38; O -2.00 -0.66 -2.22; O -0.31 -2.84 1.21; In -0.05 -1.17 -2.92; Zn -0.87 2.50 -2.00; O -0.09 1.11 -3.16; O -2.63 1.88 0.99; Zn -3.24 0.70 -0.64; O -3.28 -1.15 0.20", "formation_energy_eV": {"r²SCAN": 1.49, "HSE06": 1.58, "DD-PBE0": 2.28, "HISS": 2.54, "HSE06, relaxed": 1.65}}], "lowest_at_charge_0,_from_210_starts": [{"site": "O 106 (InZn3)", "trapped_electrons": {"of_the_highest_filled_level": "Zn with 3 O has 11% (and gains 0.34 e), In with 4 O has 11% (and gains 0.54 e), Zn with 3 O has 11% (and gains 0.32 e)", "closest_of_those_metals": "Zn–In at 2.59 Å, against 2.92 in the perfect film"}, "film's_change": {"furthest_move": "Zn by 0.35 Å"}, "atoms_within_3.5_Å_xyz": "Zn 1.26 0.05 1.02; Zn 0.51 -0.38 -1.54; In -0.59 1.65 -0.37; Zn -1.45 -1.45 1.41; O 0.10 -0.95 2.34; O -0.46 0.95 -2.66; O 2.35 -1.61 0.99; O -2.77 -1.33 -0.08; O 0.08 -2.06 -2.41; O -2.47 0.31 2.02; O -2.64 1.59 -0.97; O -0.63 -3.19 0.18; O -0.85 2.90 1.36; O 1.98 1.30 2.34; O 2.19 -0.21 -2.55; Zn 1.32 -3.14 0.17", "formation_energy_eV": {"r²SCAN": 2.96, "HSE06": 2.77, "DD-PBE0": 2.8, "HISS": 3.18, "HSE06, relaxed": 2.78}}, {"site": "O 81 (In3)", "trapped_electrons": {"of_the_highest_filled_level": "In with 3 O has 11% (and gains 0.61 e), In with 3 O has 9% (and gains 0.57 e), Zn with 6 O has 7% (and gains 0.01 e)", "closest_of_those_metals": "In–In at 2.87 Å, against 3.73 in the perfect film"}, "film's_change": {"furthest_move": "In by 0.72 Å", "move_over_0.5_Å": "1 In", "bonds_broken": "1 In–O"}, "atoms_within_3.5_Å_xyz": "In -1.03 0.30 1.05; In -0.47 0.68 -1.73; O 0.50 -0.56 2.27; In 2.24 -0.77 1.01; O 1.52 -2.58 0.08; O -2.83 -0.71 1.16; O -0.19 2.77 -1.58; O -1.65 2.31 1.50; O 1.05 0.13 -3.07; O -1.15 -2.00 -2.58; O 3.40 -0.45 -0.67", "formation_energy_eV": {"r²SCAN": 3.0, "HSE06": 2.7, "DD-PBE0": 2.72, "HISS": 3.01, "HSE06, relaxed": 2.68}}], "level_(+2/0)_from_the_conduction_edge_eV": {"r²SCAN": 0.76, "HSE06": 0.64, "DD-PBE0": 0.31, "HISS": 0.44, "HSE06, relaxed": 0.61}, "methods_agree_on_its_sign": true, "notes": ["The defect was undone at 63 minima of charge +2, and gains of up to 0.06 eV were added back at 163 of all 582.", "At 540 eV, 1 of the search's low minima became the same structure as another, which is counted once."], "run_times": ["rough r²SCAN relaxations of a search, in our DFT code, 113 runs (161 to 162 atoms): 70 to 2,109 s each on 4 vCPUs (AMD EPYC, Intel Xeon).", "relaxations with a learned potential, and not DFT, 2 runs (161 atoms): 77 to 84 s each on one shared H100.", "anneals by molecular dynamics, and relaxations with a learned potential, and not DFT, 2 runs (161 atoms): 325 to 342 s each on one shared H100.", "r²SCAN single points at the search's sites, with the search for lower states, in our DFT code, 5 runs (161 atoms): 4,624 to 6,110 s each on 8 vCPUs (Intel Xeon).", "r²SCAN single points at the search's sites, with the search for lower states, in our DFT code (161 atoms): 61 s on one H100.", "r²SCAN relaxation and single point, in our DFT code, 10 runs (161 to 162 atoms): 150 to 488 s each on 8 vCPUs (AMD EPYC, Intel Xeon).", "single points in HSE06, DD-PBE0, HISS, with the search for lower states, in our DFT code, 6 runs (161 to 162 atoms): 38 to 67 s each on one H100.", "HSE06 relaxation and single point, in our DFT code, 4 runs (161 to 162 atoms): 22 to 34 s each on one H100.", "single points in r²SCAN, HSE06, DD-PBE0, HISS, with the search for lower states, in our DFT code (162 atoms): 111 s on one H100.", "single points in HSE06, with the search for lower states, in our DFT code (162 atoms): 37 s on one H100.", "HSE06 relaxation and single point, in our DFT code, 6 runs (161 atoms): 443 to 2,297 s each on 16 vCPUs (AMD EPYC, Intel Xeon).", "the whole cell's rough r²SCAN force constants, by finite differences, in our DFT code, 7 runs (161 atoms): 123 to 198 s each on one H100.", "single points in HSE06, DD-PBE0, HISS, with the search for lower states, in our DFT code, 11 runs (161 atoms): 706 to 3,564 s each on 16 vCPUs (AMD EPYC, Intel Xeon).", "the whole cell's rough r²SCAN force constants, by finite differences, in our DFT code, 6 runs (161 atoms): 6,043 to 15,703 s each on 4 vCPUs (AMD EPYC, Intel Xeon).", "r²SCAN saddle search and single point, in our DFT code, 7 runs (161 atoms): 177 to 584 s each on 8 vCPUs (AMD EPYC, Intel Xeon).", "HSE06 saddle search and single point, in our DFT code (161 atoms): 45 s on one H100.", "HSE06 saddle search and single point, in our DFT code, 6 runs (161 atoms): 520 to 1,237 s each on 16 vCPUs (AMD EPYC).", "the molecule O₂ in each method, in our DFT code (2 atoms): 46 s on one H200."]}